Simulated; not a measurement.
{"formula": "SrEu(OH)2I2", "space_group": "Cm", "property": "magnetic ordering temperature, exchange couplings and magnons", "method": {"name": "r²SCAN+U (U = 5.4 eV on Eu) linear response, with a classical Monte Carlo", "program": "The DFT code and UppASD 6.0.2", "known_error": "It gave 0.5 to 2.9 times the measured one, and came within a quarter for none."}, "notes": ["These values belong to the calculated collinear order, which may well not be the real one, and another order would have others.", "The spins are turned slightly, with all the electrons free to relax, and the energy is mapped on E = −Σ J e·e over pairs of unit vectors, so a positive J favours parallel spins.", "The Curie–Weiss temperature is much rougher than an ordering temperature, and can have the wrong sign where couplings compete.", "A coupling's neighbours are the number of such pairs that an atom of its first site has, on average.", "With the same couplings, quantum spins S would have mean-field and Curie–Weiss temperatures (S + 1)/S times as large as these classical ones.", "The model leaves out the spins' dipolar energy, which matters where they order at a few kelvin.", "With a U the couplings and magnons may still be too strong. Classical spins order too low, which can hide that in the temperature.", "The values leave out spin–orbit coupling.", "The remaining notes are on the crystal's structure and ground state.", "r²SCAN can make the volume of a compound of divalent Eu 5% too small.", "r²SCAN puts europium's filled 4f states too high, so the real gap may be much wider than r²SCAN's.", "With spin–orbit coupling a gap in r²SCAN is usually too narrow, so it needn't be nearer the real one than the gap without.", "r²SCAN can choose the wrong magnetic order, or give one to a crystal that really has none."], "caution": "The crystal's structure or ground state is in some doubt; see the notes after the results.", "values": {"curie_temperature_K": 0.64, "mean_field_temperature_K": 0.88, "curie_weiss_temperature_K": 0.88, "model_keeps_the_order": true, "magnon_bandwidth_meV": 0.13, "spin_wave_stiffness_meV_Å2": 0.35, "exchange_stiffness_pJ_per_m": 0.01, "mean_spins_with_what_they_induce_μB": {"Eu": 7.0}, "chief_couplings": [{"pair": "Eu–Eu", "distance_Å": 4.37, "neighbours": 2, "J_meV": 0.0}, {"pair": "Eu–Eu", "distance_Å": 6.42, "neighbours": 4, "J_meV": 0.04}, {"pair": "Eu–Eu", "distance_Å": 7.52, "neighbours": 2, "J_meV": 0.03}]}, "structure": {"cell": {"a": 12.074, "b": 4.373, "c": 7.518, "beta": 108.3}, "sites": [["Sr", "2a", 0, 0, 0], ["Eu", "2a", 0.4024, 0, 0.5607], ["O", "2a", 0.541, 0, 0.8794], ["O", "2a", 0.8607, 0, 0.6776], ["H", "2a", 0.6226, 0, 0.8893], ["H", "2a", 0.7786, 0, 0.6648], ["I", "2a", 0.1014, 0, 0.4781], ["I", "2a", 0.3025, 0, 0.0885]], "relaxed_in": "r²SCAN", "starting_structure": "a calculated one from the Open Quantum Materials Database"}, "ground_state": {"method": "r²SCAN", "program": "dft", "energy_above_hull_meV_per_atom": 1, "magnetic_order": "ferromagnetic", "kind_of_order_is_decided_in_this_method": false}, "notes_on_the_results": {"notes": ["Europium's couplings are weak, so they can be sensitive to the PAW data, to the U, and to the orbitals on which that acts, which here are orthogonalised pseudo-atomic ones.", "In this calculation it is an insulator.", "All of one atom's couplings add up to: Eu +0.23 meV. The model fades them out between 7 and 14 Å, and each sum is of the faded ones, though the chief couplings are given whole.", "In the model this order is stable against every small turn, so no spiral, canting or other order lies lower.", "The magnons are from linear spin-wave theory without anisotropy. Their stiffness is the geometric mean of three principal values that run from 0.10 to 0.95 meV Å².", "The response is on a k-mesh of 108 points, with a smearing of 0.05 eV.", "The remaining notes are on the crystal's structure and ground state.", "The magnetic order is undecided, since the lowest states are too close to rank with confidence.", "The gap depends on the order: in r²SCAN and on the same k-points, another state, with opposed spins and no net moment, has a gap that is 0.08 eV wider."]}, "run_times": {"this_property": ["r²SCAN+U single point (8 atoms, 72 k-points, spin-polarised, light settings): 32 s on 4 vCPUs (Intel Xeon).", "r²SCAN+U single point with exchange couplings (8 atoms, 108 k-points, spin-polarised): 5.2 min on 4 vCPUs (Intel Xeon).", "UppASD, classical Heisenberg Monte Carlo temperature scan with the model's ground state and spin waves (1 spin and 30 couplings per cell, supercells of some thousands of spins): 60 s on 2 vCPUs (AMD EPYC).", "Together these used 25 vCPU-minutes."]}}